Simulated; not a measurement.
{"fragment": "CO", "formula": "CO", "covered_by": "Cl*, 6 in the cell, or 5.9 a nm²", "face": "Ru(0001)", "about": "Part of a network of reactions for the thermal atomic layer deposition of Ru on itself. The slab was cut from the crystal at rev-vdW-DF2's lattice (a = 2.711, c = 4.276 Å), and is 6.4 Å thick, with its lowest 50% of atoms held. In rev-vdW-DF2's tests of this slab with Cl, CO and an adatom, a finer k-mesh than the energies' moved an energy of adsorption by up to 0.01 eV (0.5%), a wider cell (where the site was the same) by 0.01 eV (0.6%), and more held layers by 0.07 eV (3.3%), where the percentages are of those energies' mean size.", "method": "Plane-wave PAW DFT in our DFT code. rev-vdW-DF2 made the structures and vibrations, from starts that learned potentials proposed, and r²SCAN+rVV10, optB88-vdW and RPBE are single points on those structures. optB88-vdW is close kin to rev-vdW-DF2, so their agreement shows little. RPBE has no dispersion, so it binds large fragments too weakly, to the slab and to each other. A star marks what is adsorbed. Energies are electronic, with no zero-point energy unless they say so. PET-MAD ran with D3 dispersion. The slab is Ru64, with its lowest 32 atoms held, in a cell of 1.02 nm² by 22.5 Å, with a dipole correction. Its k-mesh is 2×2 shifted for structures and 3×3 shifted for energies, which are extrapolated from a Gaussian smearing of 0.2 eV. Each energy had a search for lower electronic states. rev-vdW-DF2's also tested for a magnet, and the other methods have spin only where it found one. In a bond or a structure the slab's atoms are marked (s) and the layer's (l), and z is from the slab's highest atom under the layer alone. Atoms count as bonded within 1.22 times the sum of their covalent radii plus 0.1 Å, and hollows of different stacking aren't told apart. Wavenumbers are with the slab held still, so by the reduced mass the stretch of a bond to one of its atoms is too low, by up to about half where that atom is much the lighter. The layer is held still too, so the stretch of a heavy atom's bond to one of its light atoms can be several times too low. The layer's copies are spectators, and whatever the equation names is added to them. Every structure has that same count, which stay whole on the slab but are arranged anew, and its energy is taken against the layer alone, as its own search arranged it, which needn't be the lowest way. What is added can squeeze the spectators into the rest of a small cell, which can cost more than on a wide face at this coverage. Only a metal atom that is added, bare or in a complex, may bond to spectators, and not if one of its ligands is their like. Any other bond to one counts as another species, and so as another step. Whether such a layer would form, or last at a process's temperature, isn't tested here.", "the_layer_alone_in_rev-vdW-DF2": {"copies_by_their_bonds": {"Cl to 3 Ru": 4, "Cl to 2 Ru": 2}}, "known_errors": ["Against 9 binding energies of H, O and small molecules on Ru, Rh and Ir, derived from measurements, the mean absolute error was 0.33 eV (29% of the mean size) in rev-vdW-DF2, 0.49 (43%) in r²SCAN+rVV10, 0.33 (29%) in optB88-vdW and 0.29 (25%) in RPBE. In rev-vdW-DF2, all of them were too strong. RPBE's error is mostly that of NH₃ and two alkanes, which it binds too weakly or not at all. In rev-vdW-DF2, 7 differences between them of over 0.2 eV (0.61 on average) were 25% off, and 100% had the right sign. So rev-vdW-DF2 missed our pass mark (0.2 eV and 25%, with differences under 50% off and 85% right in sign). Trends between faces are barely tested. No measured case had a halogen, a precursor or a large ligand, or was on Mo or a compound.", "That check is of clean faces. Among spectators only two values were checked, water's binding among O on Ru and CO's barrier to burning among O on Rh (with 0.44 of a layer, against the measured 0.5), and the mean absolute error was 0.18 eV (20% of the mean size) in rev-vdW-DF2, 0.33 (37%) in r²SCAN+rVV10, 0.18 (21%) in optB88-vdW and 0.27 (30%) in RPBE. These are too few for a pass.", "A lower arrangement may exist. A fragment that is no step's reactant has seldom had such a start.", "Of 161 random states and tops on covered faces, a search twice as long from another seed found one lower by over 0.1 eV for 29 (18%), by 1.12 eV at most, and only a higher one for 25. It found one for 1 of the 2 that had none.", "In 14 random cases with no spin in the narrower cells, VASP's r²SCAN+rVV10 gave the saddles' heights over their two ends within 0.008 eV of this program's on average (1.0% of their mean size), and 0.04 eV at worst."], "search": "The learned potential PET-MAD relaxed 56 starts, and then 32 changes to the lowest. Another learned potential relaxed the lowest again. DFT relaxed 5 of the proposed structures.", "reaction": "CO(g) → CO*", "its_energy_eV": {"covered": {"rev-vdW-DF2": -1.96, "r²SCAN+rVV10": -2.1, "optB88-vdW": -1.97, "RPBE": -1.5, "range": "0.60 eV, 32% of their mean size (0.14 eV without RPBE)", "signs": "agree"}, "clean": {"rev-vdW-DF2": -2.03, "r²SCAN+rVV10": -2.22, "optB88-vdW": -1.99, "RPBE": -1.65}}, "rise_from_the_clean_face_eV": {"rev-vdW-DF2": 0.07, "r²SCAN+rVV10": 0.12, "optB88-vdW": 0.02, "RPBE": 0.15, "range": "0.13 eV, of values near zero (0.10 eV without RPBE)", "signs": "too near zero to tell"}, "in_rev-vdW-DF2": {"bonded": "C to 1 Ru", "bonded_on_the_clean_face": "C to 1 Ru", "bonds_to_the_slab_Å": {"C1–Ru(s)": [1.89]}, "own_bonds_Å": {"C1–O2": 1.16}, "bader_charge_e": -0.2, "bader_charges_e": {"C1": 0.89, "O2": -1.09}, "work_function_eV": {"the_layer_alone": 5.26, "with_it": 5.5}, "wavenumbers_cm-1": "55 57 406 407 421 1961", "to_the_nearest_spectators_Å": ["C1–Cl(l) 3.67", "C1–Cl(l) 3.68", "C1–Cl(l) 3.70"], "structure_Å": "C1 0.00 0.00 1.98; O2 0.00 0.00 3.13; Ru(s) 0.01 -0.01 0.08; Cl(l) -0.76 -3.59 2.05; Cl(l) -2.72 2.47 2.05; Cl(l) 3.53 1.11 2.04"}, "run_times": ["a search for a fragment's layers with the learned potential PET-MAD (77 atoms): 969 s on 16 vCPUs (AMD EPYC).", "anneals by molecular dynamics, and relaxations with a learned potential, and not DFT (70 atoms): 92 s on one shared H100.", "relaxations with a learned potential, and not DFT, 2 runs (70 to 72 atoms): 1 to 2 s each on one shared H100.", "rev-vdW-DF2 relaxation of a slab in our DFT code, 9 runs (70 to 72 atoms): 33 to 281 s each on 16 vCPUs (AMD EPYC, Intel Xeon).", "rev-vdW-DF2 single point on a slab in our DFT code, with a search for lower electronic states, 3 runs (70 to 72 atoms): 41 to 752 s each on 16 vCPUs (AMD EPYC, Intel Xeon).", "a search for a fragment's poses with the learned potential PET-MAD (66 atoms): 100 s on 16 vCPUs (AMD EPYC).", "a search for a fragment's poses among spectators with the learned potential PET-MAD (72 atoms): 159 s on 16 vCPUs (AMD EPYC).", "r²SCAN+rVV10 single point on a slab in our DFT code, with a search for lower electronic states, 2 runs (70 to 72 atoms): 159 to 182 s each on 16 vCPUs (AMD EPYC, Intel Xeon).", "optB88-vdW single point on a slab in our DFT code, with a search for lower electronic states, 2 runs (70 to 72 atoms): 43 to 92 s each on 16 vCPUs (AMD EPYC, Intel Xeon).", "RPBE single point on a slab in our DFT code, with a search for lower electronic states, 2 runs (70 to 72 atoms): 26 to 358 s each on 16 vCPUs (AMD EPYC, Intel Xeon).", "rev-vdW-DF2 force constants of an adsorbate by finite differences in our DFT code (72 atoms): 166 s on 16 vCPUs (AMD EPYC)."]}